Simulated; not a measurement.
{"material": "amorphous B₃₀Al₂₉Ge₂₉Si₁₂ oxide", "family": "silicate glasses and oxynitrides", "design": {"base": "B", "second": "Si", "second_percent": 12, "third": "Al", "third_percent": 29, "fourth": "Ge", "fourth_percent": 29, "nitrogen": 0}, "nominal_atomic_percent": {"Al": 10.72, "B": 11.09, "Ge": 10.72, "O": 63.03, "Si": 4.44}, "method": "One cell of this glass, which learned potentials quenched from the melt and DFT then relaxed. One cell's values scatter about the glass's. Springs kept the hot anions from pairing. So fast a quench leaves more disorder than a real glass has, and the composition may really crystallise or unmix. VASP then calculated the cells in r²SCAN+rVV10 at one k-point, without spin. A cell counts as relaxed if no force is over 0.15 eV/Å. A learned potential proposes how the ions follow a strain or a field, and directions in which it slides are pinned. That can leave one cell's modulus a fifth too high. The moduli are Voigt's averages, an upper bound. Neighbours are counted within 1.32 times the cation's usual distance to its three nearest anions, and their means are over the cations. The mean bond length averages each kind of bond's median. The formation energy is from the elements' crystals and molecules, whose runs had their own cutoff and k-meshes, with no correction. The electrons' responses are plain r²SCAN's. The spectrum is of independent electrons on a finer mesh, with the empty bands raised by HSE06's shift. Tauc's line is fitted where α is 30,000 to 200,000 per cm, and no gap is given where it ends well below the cells' lowest transitions. The index is at 633 nm, from ε∞ in a finite field, with that spectrum's dispersion.", "check_against_measurements": {"summary": "Against measurements on dense films and bulk glasses of oxides and oxynitrides, this method's mean error, and its root-mean-square error in a change, were: density 1% low and 5% (45 cases); Young's modulus 18% low and 21% (29 cases); index 1% high and 3% (34 cases); dielectric constant κ 3% low and 37% (76 cases); Tauc gap 13% low and 23% (31 cases, and 1 with no value). Over amorphous materials of all sorts, they were 1% high and 2% for 50 bond lengths, and 1% high and 13% for 53 coordination numbers. No formation energy or thermal conductivity was compared.", "properties": {"density": {"bar": "met", "least_change_taken_as_resolved": "12%"}, "Young's modulus": {"bar": "missed, with an error in a change of 21% (23% among films), against a bar of 11% and 64% for predicting no change", "least_change_taken_as_resolved": "26%"}, "refractive index": {"bar": "missed, with an error in a change of 4.1% among films, against a bar of 3.5% and 19% for predicting no change", "least_change_taken_as_resolved": "7%"}, "dielectric constant κ": {"bar": "missed, with an error in a change of 37% (45% among films), against a bar of 15% and 90% for predicting no change", "least_change_taken_as_resolved": "57%"}, "Tauc gap": {"bar": "missed, with an error in a change of 23%, against a bar of 9% and 39% for predicting no change", "least_change_taken_as_resolved": "26%"}, "mean bond length": {"bar": "missed, with an error in a change of 2.7% among films, against a bar of 2% and 22% for predicting no change", "least_change_taken_as_resolved": "4%"}, "mean coordination number": {"bar": "missed, with an error in a change of 13% (15% among films), against a bar of 10% and 69% for predicting no change", "least_change_taken_as_resolved": "17%"}}}, "atoms_in_the_cell": {"Al": 11, "B": 11, "Ge": 11, "O": 63, "Si": 4}, "density_g_per_cm3": 3.285, "youngs_modulus_gpa": 89.664, "mean_coordination": 3.973, "mean_bond_length_angstrom": 1.672, "formation_energy_ev_per_atom": -2.465, "bulk_modulus_gpa": 60.182, "shear_modulus_gpa": 35.817, "failures": [], "structure_from_the_learned_potential": {"cubic_cell_side_angstrom": 10.582, "positions_angstrom": {"Al": [[5.506, 10.026, 1.012], [0.633, 9.185, 7.598], [5.633, 4.714, 3.961], [7.785, 8.217, 10.261], [8.104, 3.052, 3.378], [3.723, 2.328, 0.218], [8.046, 2.511, 8.017], [4.194, 5.479, 6.827], [2.477, 1.62, 4.329], [4.772, 4.583, 9.632], [1.389, 9.296, 4.48]], "B": [[4.026, 2.145, 7.879], [0.209, 3.266, 7.716], [1.684, 8.75, 10.311], [0.731, 6.638, 3.637], [0.884, 5.849, 1.377], [8.523, 8.175, 3.584], [1.987, 1.148, 7.116], [7.694, 0.289, 8.925], [4.621, 9.837, 8.74], [5.42, 7.025, 0.733], [0.305, 1.508, 8.639]], "Ge": [[5.78, 2.16, 5.47], [6.964, 4.861, 6.974], [1.874, 6.309, 9.366], [8.664, 10.05, 1.7], [6.684, 10.173, 6.734], [8.526, 7.688, 6.351], [0.938, 0.596, 0.629], [3.698, 5.234, 1.915], [1.284, 5.436, 6.331], [7.493, 5.264, 10.009], [6.796, 2.147, 0.56]], "O": [[7.525, 9.648, 9.306], [7.175, 0.21, 1.131], [4.202, 2.764, 9.092], [6.95, 8.508, 6.447], [4.657, 2.606, 6.753], [4.3, 1.432, 4.362], [7.937, 2.642, 1.706], [5.713, 6.013, 10.422], [5.493, 0.021, 7.947], [8.17, 5.995, 6.446], [5.161, 1.503, 0.853], [3.775, 7.074, 6.296], [1.654, 9.602, 0.819], [6.398, 3.728, 10.304], [0.099, 10.41, 4.479], [0.063, 4.295, 6.911], [6.403, 5.4, 2.602], [10.156, 0.572, 1.943], [5.654, 5.159, 5.653], [3.976, 4.046, 0.62], [9.096, 1.864, 4.1], [1.129, 2.064, 3.361], [1.189, 2.71, 8.505], [4.412, 9.467, 5.404], [9.154, 7.825, 4.731], [1.907, 9.042, 6.242], [8.014, 4.282, 8.501], [1.999, 5.272, 1.881], [3.132, 1.098, 7.862], [4.002, 4.532, 3.45], [7.965, 0.584, 7.567], [6.506, 0.574, 5.313], [1.183, 6.632, 7.722], [7.566, 1.558, 9.534], [6.39, 3.072, 4.084], [4.372, 6.845, 1.589], [8.097, 7.266, 2.696], [2.786, 4.601, 6.276], [6.183, 8.2, 0.677], [10.472, 1.031, 9.88], [8.418, 5.363, 0.899], [0.641, 5.81, 4.743], [4.597, 9.957, 10.065], [8.677, 4.671, 3.507], [8.352, 9.519, 3.32], [0.853, 0.479, 7.701], [2.501, 7.658, 10.326], [3.806, 8.975, 8.043], [9.781, 2.289, 7.88], [4.995, 9.886, 2.695], [3.299, 5.403, 8.905], [0.904, 8.972, 9.253], [1.883, 1.693, 5.923], [2.638, 10.399, 3.837], [5.527, 5.084, 8.021], [7.164, 3.06, 6.559], [9.648, 8.608, 7.246], [0.634, 5.826, 10.581], [9.131, 8.807, 0.637], [7.915, 6.812, 9.279], [0.092, 6.348, 2.391], [2.225, 1.715, 0.748], [1.408, 7.804, 3.697]], "Si": [[8.0, 5.662, 2.445], [10.412, 1.143, 3.615], [3.527, 8.603, 6.497], [4.28, 10.341, 4.015]]}}, "structure_relaxed_by_dft": {"cubic_cell_side_angstrom": 10.568, "positions_angstrom": {"Al": [[5.499, 10.032, 1.011], [0.64, 9.18, 7.597], [5.602, 4.71, 3.942], [7.791, 8.208, 10.232], [8.088, 3.058, 3.369], [3.72, 2.338, 0.228], [8.044, 2.505, 7.988], [4.171, 5.452, 6.838], [2.475, 1.621, 4.334], [4.767, 4.583, 9.62], [1.381, 9.282, 4.48]], "B": [[4.042, 2.131, 7.886], [0.224, 3.254, 7.711], [1.705, 8.716, 10.311], [0.709, 6.63, 3.616], [0.845, 5.869, 1.341], [8.508, 8.183, 3.611], [2.005, 1.133, 7.132], [7.685, 0.293, 8.907], [4.61, 9.816, 8.734], [5.413, 7.039, 0.725], [0.305, 1.495, 8.642]], "Ge": [[5.775, 2.156, 5.451], [6.953, 4.84, 6.951], [1.859, 6.289, 9.325], [8.654, 10.034, 1.702], [6.676, 10.152, 6.716], [8.529, 7.663, 6.37], [0.944, 0.582, 0.644], [3.674, 5.261, 1.904], [1.284, 5.41, 6.293], [7.48, 5.266, 9.98], [6.802, 2.149, 0.556]], "O": [[7.523, 9.64, 9.301], [7.171, 0.229, 1.137], [4.214, 2.768, 9.095], [6.944, 8.479, 6.44], [4.667, 2.589, 6.758], [4.297, 1.436, 4.354], [7.953, 2.664, 1.692], [5.691, 6.026, 10.391], [5.49, 0.016, 7.939], [8.164, 5.967, 6.402], [5.158, 1.507, 0.857], [3.774, 7.046, 6.284], [1.659, 9.567, 0.842], [6.388, 3.742, 10.301], [0.1, 10.405, 4.495], [0.067, 4.265, 6.882], [6.379, 5.389, 2.58], [10.147, 0.568, 1.955], [5.635, 5.13, 5.641], [3.955, 4.061, 0.616], [9.06, 1.86, 4.099], [1.12, 2.074, 3.378], [1.205, 2.703, 8.505], [4.411, 9.447, 5.405], [9.167, 7.843, 4.752], [1.904, 9.021, 6.238], [8.007, 4.271, 8.477], [1.976, 5.316, 1.846], [3.143, 1.081, 7.893], [3.964, 4.543, 3.442], [7.955, 0.582, 7.542], [6.486, 0.555, 5.285], [1.176, 6.61, 7.68], [7.553, 1.568, 9.51], [6.376, 3.077, 4.056], [4.369, 6.868, 1.593], [8.046, 7.27, 2.745], [2.785, 4.567, 6.238], [6.197, 8.203, 0.674], [10.456, 1.013, 9.885], [8.406, 5.419, 0.889], [0.623, 5.782, 4.711], [4.586, 9.939, 10.062], [8.656, 4.68, 3.504], [8.345, 9.528, 3.331], [0.858, 0.466, 7.701], [2.512, 7.608, 10.32], [3.801, 8.949, 8.036], [9.775, 2.278, 7.89], [5.0, 9.871, 2.694], [3.296, 5.391, 8.852], [0.939, 8.947, 9.242], [1.919, 1.679, 5.938], [2.635, 10.385, 3.844], [5.524, 5.072, 8.009], [7.161, 3.038, 6.527], [9.637, 8.589, 7.278], [0.594, 5.83, 10.528], [9.131, 8.783, 0.645], [7.896, 6.813, 9.228], [0.056, 6.358, 2.37], [2.235, 1.698, 0.764], [1.394, 7.793, 3.693]], "Si": [[7.978, 5.674, 2.444], [10.388, 1.151, 3.629], [3.52, 8.575, 6.491], [4.282, 10.325, 4.015]]}}, "run_times": ["melt and quench on the learned potential PET-MAD-S 1.6 (with VASP's single points, to correct its pressure), 6 runs (100 to 103 atoms): 8,119 to 11,286 s each on 4 vCPUs (AMD EPYC).", "r²SCAN+rVV10 relaxation in VASP, 6 runs (100 to 103 atoms): 524 to 923 s each on 16 vCPUs (AMD EPYC, Intel Xeon).", "r²SCAN response to a field in VASP, 4 runs (100 to 103 atoms): 1,074 to 2,889 s each on 16 vCPUs (AMD EPYC, Intel Xeon).", "r²SCAN+rVV10 force constants in VASP, 4 runs (100 to 103 atoms): 1,024 to 1,352 s each on 16 vCPUs (AMD EPYC, Intel Xeon).", "r²SCAN+rVV10 elastic constants in VASP, 6 runs (100 to 103 atoms): 1,302 to 2,951 s each on 16 vCPUs (AMD EPYC).", "HSE06 levels in VASP, 4 runs (100 to 103 atoms): 152 to 258 s each on 16 vCPUs (AMD EPYC).", "r²SCAN optical spectrum in VASP, 4 runs (100 to 103 atoms): 487 to 946 s each on 16 vCPUs (AMD EPYC)."]}